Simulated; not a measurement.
{"formula": "Tl4Ta2S11", "space_group": "P-1", "property": "the gap and the moments in a hybrid functional", "method": {"name": "a hybrid functional, starting from the crystal as relaxed in r²SCAN+rVV10", "program": "dft", "settings": {"hybrid": "r2SCANh"}, "run_in": "r²SCANh", "as_run": ["The DFT code calculated the crystal as relaxed in r²SCAN+rVV10, with no atom moved, in r²SCANh, which has 10% exact exchange at every range, with the rest of exchange and correlation from r²SCAN."], "in_general": "Bands and any moments are made self-consistent in the hybrid from the ground state's magnetic order, with atoms held and without spin–orbit coupling. The less a crystal screens, the more exact exchange it needs. In our tests against 125 nonmagnetic solids' measured gaps, HSE06 was mostly nearer where PBE0 gave under 5 eV, which averaged 0.5 too wide. PBE0 was nearer above. Beyond 6.5 eV both fell short. The DFT code gives the levels and the moments, and our own scripts find the band edges among them.", "caveats": ["Spin–orbit coupling, which is left out, may narrow this gap. In our tests on 202 insulators with thallium, pooled over methods from PBE and r²SCAN to hybrids and G₀W₀, it took 0.15 eV off the gap in the median, and up to 1.0."]}, "notes": ["The DFT code calculated the crystal as relaxed in r²SCAN+rVV10, with no atom moved, in r²SCANh, which has 10% exact exchange at every range, with the rest of exchange and correlation from r²SCAN."], "structure": {"cell": {"a": 7.716, "b": 8.872, "c": 13.251, "alpha": 73.02, "beta": 88.76, "gamma": 85.9}, "sites": [["Tl", "2i", 0.0035, 0.278, 0.3834], ["Tl", "2i", 0.2494, 0.5902, 0.9169], ["Tl", "2i", 0.2819, 0.0278, 0.9316], ["Tl", "2i", 0.4347, 0.2391, 0.522], ["Ta", "2i", 0.1644, 0.8887, 0.3105], ["Ta", "2i", 0.3824, 0.631, 0.198], ["S", "2i", 0.0295, 0.3208, 0.616], ["S", "2i", 0.0966, 0.9337, 0.7484], ["S", "2i", 0.1028, 0.5589, 0.1532], ["S", "2i", 0.1081, 0.8003, 0.1318], ["S", "2i", 0.1322, 0.1381, 0.1693], ["S", "2i", 0.2296, 0.9593, 0.4571], ["S", "2i", 0.2307, 0.5989, 0.3903], ["S", "2i", 0.3826, 0.5156, 0.685], ["S", "2i", 0.4583, 0.3467, 0.257], ["S", "2i", 0.4666, 0.8675, 0.2465], ["S", "2i", 0.4813, 0.2994, 0.9636]], "relaxed_in": "r²SCAN+rVV10", "starting_structure": "a measured one from the Crystallography Open Database"}, "values": {"band_gap_by_r²SCANh_in_eV": 2.15}, "notes_on_the_results": {"notes": ["Band gap (r²SCANh): 2.15 eV, indirect, from a point near k = (−0.16, 0.21, 0.04) to the zone-boundary point k = (0, 0, 0.5). The least direct gap is 2.20 eV, at a point near k = (0.15, −0.17, 0.03). Spin–orbit coupling, which is left out, may narrow this gap. In our tests on 202 insulators with thallium, pooled over methods from PBE and r²SCAN to hybrids and G₀W₀, it took 0.15 eV off the gap in the median, and up to 1.0. r²SCAN+rVV10's own gap is 1.59 eV, and its least direct gap is 1.64 eV. Here k is in the reciprocal axes of the conventional cell."]}, "run_times": {"this_calculation": ["r²SCANh single point with band energies (34 atoms, 8 k-points, bands at 8 k-points): 67 s on 32 vCPUs (Intel Xeon)."]}}